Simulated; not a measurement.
{"formula": "C13H12O6", "space_group": "P2_1", "property": "spin–orbit splittings at the band edges", "method": {"name": "r²SCAN with spin–orbit coupling", "program": "dft", "known_error": "In our tests on 11 semiconductors with no atom heavier than tellurium, r²SCAN's split-off energies were typically 5% under the measured ones (in Carrier and Wei, arXiv:cond-mat/0403409), while its gaps are usually too narrow, and its spin splittings have had only one test against measurement (Sakano et al., arXiv:1205.3005)."}, "notes": ["The bands, and so the gap, were made self-consistent with spin–orbit coupling, with no atom moved.", "Coordinates of k are in the reciprocal axes of the conventional cell.", "The remaining notes are on the crystal's structure and ground state.", "In a crystal of molecules, the gap in r²SCAN+rVV10 was typically 35 to 45% narrower than by G₀W₀ in our tests."], "values": {"r²SCAN_gap_without_the_coupling_eV": 4.18, "r²SCAN_gap_with_the_coupling_eV": 4.18, "valence_top_at": "near k = (0.46, 0, −0.33)", "conduction_bottom_at": "near k = (0.21, 0, 0)", "valence_spin_splitting_meV": 0, "conduction_spin_splitting_meV": 1}, "structure": {"cell": {"a": 5.596, "b": 7.684, "c": 12.844, "beta": 97.95}, "sites": [["C", "2a", 0.0266, 0, 0.0231], ["C", "2a", 0.0189, 0.3996, 0.5671], ["C", "2a", 0.0849, 0.9793, 0.3529], ["C", "2a", 0.1012, 0.9009, 0.5352], ["C", "2a", 0.1508, 0.437, 0.1453], ["C", "2a", 0.1925, 0.5638, 0.2376], ["C", "2a", 0.2333, 0.4546, 0.9676], ["C", "2a", 0.3091, 0.0601, 0.3755], ["C", "2a", 0.322, 0.9851, 0.5579], ["C", "2a", 0.3549, 0.4727, 0.0807], ["C", "2a", 0.3879, 0.6892, 0.2077], ["C", "2a", 0.4268, 0.0651, 0.4779], ["C", "2a", 0.4469, 0.9897, 0.6686], ["H", "2a", -0.0093, 0.9792, 0.2731], ["H", "2a", 0.0215, 0.836, 0.5968], ["H", "2a", 0.0255, 0.6263, 0.2527], ["H", "2a", 0.132, 0.3031, 0.1704], ["H", "2a", 0.1921, 0.3358, 0.5845], ["H", "2a", 0.2363, 0.3152, 0.9469], ["H", "2a", 0.3516, 0.8277, 0.2115], ["H", "2a", 0.3828, 0.8828, 0.7151], ["H", "2a", 0.3924, 0.1196, 0.3128], ["H", "2a", 0.3996, 0.6284, 0.5038], ["H", "2a", 0.4884, 0.8878, 0.9006], ["H", "2a", 0.4942, 0.5467, 0.9], ["O", "2a", 0.0691, 0.9837, 0.9239], ["O", "2a", 0.1827, 0.0443, 0.0931], ["O", "2a", 0.3009, 0.4808, 0.33], ["O", "2a", 0.3188, 0.559, 0.8918], ["O", "2a", 0.4068, 0.1517, 0.7194], ["O", "2a", 0.416, 0.6513, 0.1022]], "relaxed_in": "r²SCAN+rVV10", "starting_structure": "a measured one from the Crystallography Open Database"}, "ground_state": {"method": "r²SCAN+rVV10", "program": "dft", "energy_above_hull_meV_per_atom": 266, "magnetic_order": "none"}, "notes_on_the_results": {"notes": ["Without the coupling, neither edge is a threefold level that lies clear of the other bands, so no split-off energy is given.", "Spins at the valence edge: the band's two branches lie within 1 meV of each other. The edge lies 0.089 Å⁻¹ from the zone-boundary point k = (0.5, 0, −0.5), where time reversal makes them meet, and 7.0 meV higher than the band there. That is more than the splitting, so the edge has been moved by something else, and no linear coefficient describes it.", "Spins at the conduction edge: the band's two branches lie within 1 meV of each other. The edge is a valley away from the k-points at which time reversal makes them meet, so it has no linear coefficient.", "The remaining notes are on the crystal's structure and ground state.", "Its volume ends 6% smaller than in the measured structure from which it began. The calculation leaves out thermal and zero-point expansion."]}, "run_times": {"this_property": ["r²SCAN single point, 2 runs (62 atoms): 11 s (16 k-points) and 49 s (72 k-points) on 16 vCPUs (Intel Xeon).", "r²SCAN single point with band energies, 3 runs (62 atoms, 16 k-points): from 24 s (bands at 33 k-points) to 60 s (bands at 76 k-points) on 16 vCPUs (Intel Xeon), summing to 2.0 min.", "r²SCAN+SOC single point with band energies (62 atoms, 16 k-points, with a search for the band edges over many further k-points): 5.9 min on 16 vCPUs (Intel Xeon).", "Together these used 2.4 vCPU-hours."]}}